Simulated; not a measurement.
{"formula": "SrSe", "space_group": "Fm-3m", "property": "the gap and the moments in a hybrid functional", "method": {"name": "a hybrid functional, starting from the crystal as relaxed in r²SCAN+rVV10", "program": "dft", "settings": {"hybrid": "B3LYP"}, "run_in": "B3LYP", "as_run": ["The DFT code calculated the crystal as relaxed in r²SCAN+rVV10, with no atom moved, in B3LYP, which has 20% exact exchange at every range, with parameters fitted to molecules."], "in_general": "Bands and any moments are made self-consistent in the hybrid from the ground state's magnetic order, with atoms held and without spin–orbit coupling. The less a crystal screens, the more exact exchange it needs. In our tests against 125 nonmagnetic solids' measured gaps, HSE06 was mostly nearer where PBE0 gave under 5 eV, which averaged 0.5 too wide. PBE0 was nearer above. Beyond 6.5 eV both fell short. The DFT code gives the levels and the moments, and our own scripts find the band edges among them."}, "notes": ["The DFT code calculated the crystal as relaxed in r²SCAN+rVV10, with no atom moved, in B3LYP, which has 20% exact exchange at every range, with parameters fitted to molecules."], "structure": {"cell": {"a": 6.242}, "sites": [["Sr", "4a", 0, 0, 0], ["Se", "4b", 0.5, 0.5, 0.5]], "relaxed_in": "r²SCAN+rVV10", "starting_structure": "a measured one from the Crystallography Open Database"}, "values": {"band_gap_by_B3LYP_in_eV": 3.57}, "notes_on_the_results": {"notes": ["Band gap (B3LYP): 3.57 eV, indirect, from Γ to X. The least direct gap is 4.19 eV, at X. r²SCAN+rVV10's own gap is 2.59 eV, and its least direct gap is 3.18 eV."]}, "run_times": {"this_calculation": ["B3LYP single point with band energies (2 atoms, 5×5×5 k-mesh, bands at 1 k-point): 3 s on 16 vCPUs (Intel Xeon)."]}}